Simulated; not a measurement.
{"formula": "VTc2O8", "space_group": "C2/m", "property": "refractive index and optical absorption", "method": {"name": "r²SCAN+rVV10 by independent particles, moved to HSE06's gap, without excitons, local fields, phonons or spin–orbit coupling", "program": "dft", "known_error": "We have no test on magnets, and in our tests on 54 other crystals with direct gaps over 1.2 eV, it missed the refractive index measured below the gap by 3% on average."}, "notes": ["HSE06 can hold up moments and open a false gap in a compound that is really a metal, as many with one d electron or a mixed valence are.", "The onsets share the error of HSE06's gap. In our tests on seven magnetic oxides of Ti or V, HSE06's gap was 0.9 to 2.2 eV wider than the measured one.", "The remaining notes are on the crystal's structure and ground state.", "Without a U, the gap in r²SCAN+rVV10 of a compound with moments on an open d shell can be several times too narrow.", "r²SCAN+rVV10 can choose the wrong magnetic order, or give one to a crystal that really has none."], "caution": "Some of these results are doubtful; see the notes after them.", "values": {"refractive_index_at_long_wavelengths": 3.56, "electronic_permittivity": 12.7, "refractive_index_at_589_nm": 1.68, "refractive_index_at_589_nm_by_polarisation": {"nearly perpendicular to the bc plane": 1.05, "along b": 0.77, "at 10° from c": 3.19}, "birefringence_at_long_wavelengths": 1.082, "birefringence_at_589_nm": 2.417, "abbe_number": null, "onset_of_direct_absorption_at_1_per_μm_eV": 1.01, "onset_above_band_gap_eV": 0.23, "onset_of_direct_absorption_at_10_per_μm_eV": 1.06, "direct_absorption_at_589_nm_per_μm": 57, "efficiency_of_an_ideal_solar_cell_0.5_μm_thick_by_direct_absorption_percent": 21.6}, "structure": {"cell": {"a": 9.691, "b": 5.607, "c": 5.876, "beta": 90.17}, "sites": [["V", "2a", 0, 0, 0], ["Tc", "4i", 0.3367, 0, 0.2902], ["O", "4i", 0.1735, 0, 0.1649], ["O", "4i", 0.325, 0, 0.5785], ["O", "8j", 0.0758, 0.2466, 0.8006]], "relaxed_in": "r²SCAN+rVV10", "starting_structure": "a calculated one from the Alexandria database"}, "ground_state": {"method": "r²SCAN+rVV10", "program": "dft", "energy_above_hull_meV_per_atom": 76, "magnetic_order": "antiferromagnetic"}, "notes_on_the_results": {"notes": ["Every transition is moved up by 0.60 eV, which makes the least direct gap 1.01 eV, as in HSE06. The band gap in HSE06 is 0.78 eV, and without phonons nothing is absorbed between the two.", "The transition across r²SCAN+rVV10's least direct gap is weak: its Kane energy 2|p|²/m is 0.10 eV, as a mean over polarisations. No transition at that point up to 3.0 eV higher has a mean Kane energy of 1 eV. But absorption is strong just above that gap, so the transition across the least direct gap doesn't describe the edge.", "Some polarisation reaches 1 per μm at 1.01 eV, and at 1.15 eV all of them do, a spread of 0.14 eV. The first polarisation lies nearly perpendicular to the bc plane and the last at 10° from c, 85° apart.", "Up to 8 eV, the mean ε₂, smoothed by 0.1 eV, has peaks of 26 at 1.5 eV, 1.2 at 3.4 eV, 7.3 at 4.8 eV and 4.9 at 5.9 eV.", "Light of 589 nm lies above the direct gap, so the index there is the real part of a complex one, which we haven't tested and which can change fast with the wavelength. The mean index doesn't rise from 656 nm to 486, where it is 2.26 and 0.18, so it has no Abbe number.", "Sunlight (AM1.5G) offers 55.9 mA/cm² above the band gap of 0.78 eV, of which a film 500 nm thick on a mirror, with no reflection at its front, absorbs 47.6 by direct transitions. With only the radiative loss of a perfect absorber with that gap, a film's efficiency would be 21.6%. That is as uncertain as the absorption near the edge.", "The shift exceeds the gap that it corrects, so the strength of the absorption near the edge is uncertain. Where that absorption is strong, the index is uncertain too, even at long wavelengths. In a magnet one shift for all transitions is crude, and those within an ion's own shell, which colour many such crystals, are missing. Local fields would lower the index and the absorption most for light polarised perpendicular to its layers. In our tests on four layered semiconductors, that index less the one within the layers was 0.2 to 0.6 too high, so a large birefringence may be half the real one, and a small one many times too small or of the wrong sign.", "The remaining notes are on the crystal's structure and ground state.", "The crystal's relaxation began in space group P-3m1 with 11 atoms in the primitive cell, and didn't keep that symmetry.", "A non-collinear magnetic order, of which none was calculated, is likely to be lower."]}, "run_times": {"this_property": ["HSE06 single point with band energies, 2 runs (22 atoms, 30 k-points, bands at 4 k-points, spin-polarised): 34 to 97 s each on 16 vCPUs.", "PBEsol+U single point, 2 runs (22 atoms, 12 k-points, spin-polarised): 9 to 11 s each on 4 vCPUs (Intel Xeon).", "PBEsol+U search for the lowest filling of the orbitals (22 atoms, 12 k-points, spin-polarised, light settings): 34 s on 4 vCPUs (Intel Xeon).", "r²SCAN+rVV10 single point with independent-particle optics (22 atoms, 144 k-points, 189 bands, k·p interpolation between the k-points, spin-polarised): 73 s on 16 vCPUs (Intel Xeon).", "r²SCAN+rVV10 single point with independent-particle optics (22 atoms, 144 k-points, 1 k-point for the optics, 56 empty bands, spin-polarised): 49 s on 16 vCPUs (AMD EPYC).", "Together these used 71 vCPU-minutes."]}}